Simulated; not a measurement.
{"material": "amorphous Si₈₁Ba₁₉ oxide", "family": "silicate glasses and oxynitrides", "design": {"base": "Si", "second": "Ba", "second_percent": 19, "third": null, "third_percent": 0, "fourth": null, "fourth_percent": 0, "nitrogen": 0}, "nominal_atomic_percent": {"Ba": 6.76, "O": 64.41, "Si": 28.83}, "method": "One cell of this glass, which learned potentials quenched from the melt and DFT then relaxed. One cell's values scatter about the glass's. Springs kept the hot anions from pairing. So fast a quench leaves more disorder than a real glass has, and the composition may really crystallise or unmix. VASP then calculated the cells in r²SCAN+rVV10 at one k-point, without spin. A cell counts as relaxed if no force is over 0.15 eV/Å. A learned potential proposes how the ions follow a strain or a field, and directions in which it slides are pinned. That can leave one cell's modulus a fifth too high. The moduli are Voigt's averages, an upper bound. Neighbours are counted within 1.32 times the cation's usual distance to its three nearest anions, and their means are over the cations. The mean bond length averages each kind of bond's median. The formation energy is from the elements' crystals and molecules, whose runs had their own cutoff and k-meshes, with no correction. The electrons' responses are plain r²SCAN's. The spectrum is of independent electrons on a finer mesh, with the empty bands raised by HSE06's shift. Tauc's line is fitted where α is 30,000 to 200,000 per cm, and no gap is given where it ends well below the cells' lowest transitions. The index is at 633 nm, from ε∞ in a finite field, with that spectrum's dispersion.", "check_against_measurements": {"summary": "Against measurements on dense films and bulk glasses of oxides and oxynitrides, this method's mean error, and its root-mean-square error in a change, were: density 1% low and 5% (45 cases); Young's modulus 18% low and 21% (29 cases); index 1% high and 3% (34 cases); dielectric constant κ 3% low and 37% (76 cases); Tauc gap 13% low and 23% (31 cases, and 1 with no value). Over amorphous materials of all sorts, they were 1% high and 2% for 50 bond lengths, and 1% high and 13% for 53 coordination numbers. No formation energy or thermal conductivity was compared.", "properties": {"density": {"bar": "met", "least_change_taken_as_resolved": "12%"}, "Young's modulus": {"bar": "missed, with an error in a change of 21% (23% among films), against a bar of 11% and 64% for predicting no change", "least_change_taken_as_resolved": "26%"}, "refractive index": {"bar": "missed, with an error in a change of 4.1% among films, against a bar of 3.5% and 19% for predicting no change", "least_change_taken_as_resolved": "7%"}, "dielectric constant κ": {"bar": "missed, with an error in a change of 37% (45% among films), against a bar of 15% and 90% for predicting no change", "least_change_taken_as_resolved": "57%"}, "Tauc gap": {"bar": "missed, with an error in a change of 23%, against a bar of 9% and 39% for predicting no change", "least_change_taken_as_resolved": "26%"}, "mean bond length": {"bar": "missed, with an error in a change of 2.7% among films, against a bar of 2% and 22% for predicting no change", "least_change_taken_as_resolved": "4%"}, "mean coordination number": {"bar": "missed, with an error in a change of 13% (15% among films), against a bar of 10% and 69% for predicting no change", "least_change_taken_as_resolved": "17%"}}}, "atoms_in_the_cell": {"Ba": 7, "O": 65, "Si": 29}, "density_g_per_cm3": 2.902, "youngs_modulus_gpa": 52.273, "mean_coordination": 4.528, "mean_bond_length_angstrom": 1.96, "formation_energy_ev_per_atom": -3.051, "static_dielectric_constant": 5.408, "refractive_index": 1.529, "tauc_gap_ev": 6.568, "bulk_modulus_gpa": 32.014, "shear_modulus_gpa": 21.286, "electronic_dielectric_constant": 2.305, "hse06_gap_between_levels_at_gamma_ev": 5.282, "failures": [], "structure_from_the_learned_potential": {"cubic_cell_side_angstrom": 11.722, "positions_angstrom": {"Ba": [[5.775, 10.757, 6.287], [10.326, 1.539, 2.152], [4.981, 6.625, 6.57], [2.576, 8.394, 9.854], [3.174, 8.723, 3.044], [1.395, 3.136, 11.649], [6.901, 2.853, 4.471]], "O": [[10.19, 9.808, 5.197], [11.616, 2.278, 4.645], [1.063, 5.824, 0.395], [6.036, 6.51, 11.422], [4.145, 2.653, 1.41], [4.333, 1.751, 4.524], [8.42, 9.167, 9.438], [7.548, 11.008, 10.983], [3.282, 2.18, 6.883], [2.117, 1.216, 9.141], [11.404, 1.261, 11.544], [7.612, 0.563, 1.598], [6.76, 7.299, 2.135], [10.151, 3.832, 0.324], [8.944, 10.903, 3.201], [5.367, 5.169, 9.161], [2.958, 0.826, 11.6], [3.6, 10.731, 9.62], [2.302, 3.391, 4.741], [11.515, 8.071, 0.499], [6.596, 9.882, 2.49], [4.797, 4.082, 5.66], [6.733, 0.321, 4.085], [3.401, 4.976, 0.497], [9.378, 7.578, 7.649], [5.705, 4.908, 1.828], [1.918, 3.724, 8.592], [6.924, 1.385, 6.677], [5.495, 8.213, 4.303], [2.517, 6.833, 7.082], [4.111, 2.795, 9.376], [10.451, 6.067, 10.848], [8.103, 5.398, 0.87], [1.132, 10.962, 10.526], [7.372, 6.809, 9.135], [10.93, 9.739, 7.642], [6.636, 2.857, 9.047], [0.285, 7.461, 8.529], [11.316, 10.647, 0.954], [11.336, 3.973, 9.593], [9.157, 9.241, 0.347], [7.944, 1.857, 11.103], [8.866, 1.659, 8.588], [1.986, 0.963, 3.76], [3.724, 10.828, 4.626], [8.164, 8.508, 4.047], [5.577, 3.696, 11.291], [10.458, 8.884, 2.724], [10.176, 10.906, 10.347], [2.508, 6.339, 2.709], [0.882, 2.906, 2.37], [9.405, 2.013, 6.023], [8.771, 4.043, 9.828], [5.537, 0.787, 0.078], [11.326, 0.241, 6.279], [8.874, 11.324, 6.948], [4.856, 7.653, 9.214], [9.031, 3.731, 2.762], [11.672, 7.549, 6.181], [10.475, 5.933, 1.771], [11.624, 2.619, 7.321], [3.0, 7.684, 0.523], [4.037, 0.222, 2.265], [6.933, 8.611, 7.204], [0.288, 5.188, 7.214]], "Si": [[4.694, 4.09, 0.86], [8.826, 10.059, 10.678], [9.435, 9.473, 3.828], [7.357, 11.271, 2.878], [10.872, 8.124, 7.513], [3.541, 0.459, 3.848], [7.948, 8.093, 8.295], [4.189, 1.084, 0.911], [10.576, 9.214, 1.148], [11.029, 1.822, 6.065], [11.305, 6.472, 0.478], [11.455, 11.447, 11.211], [5.417, 3.661, 9.688], [6.666, 6.07, 1.119], [6.699, 8.43, 3.297], [2.533, 6.288, 1.138], [8.418, 1.181, 7.084], [10.321, 10.721, 6.524], [8.089, 2.581, 9.654], [7.135, 0.617, 0.045], [1.326, 2.469, 3.818], [2.884, 2.433, 8.411], [10.125, 4.511, 10.541], [2.554, 0.013, 10.176], [9.394, 4.707, 1.582], [3.7, 2.959, 5.477], [0.377, 3.905, 8.15], [5.89, 6.628, 9.794], [0.968, 6.68, 7.164]]}}, "structure_relaxed_by_dft": {"cubic_cell_side_angstrom": 11.723, "positions_angstrom": {"Ba": [[5.771, 10.763, 6.292], [10.331, 1.523, 2.147], [4.982, 6.642, 6.568], [2.574, 8.394, 9.83], [3.241, 8.743, 3.0], [1.409, 3.14, 11.641], [6.915, 2.857, 4.477]], "O": [[10.198, 9.795, 5.211], [11.627, 2.277, 4.648], [1.067, 5.832, 0.398], [6.045, 6.509, 11.424], [4.121, 2.657, 1.402], [4.342, 1.758, 4.521], [8.404, 9.149, 9.447], [7.536, 11.018, 10.964], [3.289, 2.204, 6.88], [2.122, 1.205, 9.131], [11.403, 1.271, 11.526], [7.624, 0.541, 1.592], [6.765, 7.293, 2.14], [10.167, 3.831, 0.324], [8.933, 10.911, 3.235], [5.339, 5.17, 9.177], [2.951, 0.814, 11.597], [3.606, 10.722, 9.62], [2.311, 3.402, 4.73], [11.502, 8.076, 0.495], [6.599, 9.877, 2.493], [4.816, 4.092, 5.646], [6.703, 0.33, 4.077], [3.4, 4.988, 0.493], [9.373, 7.571, 7.657], [5.701, 4.91, 1.836], [1.927, 3.721, 8.609], [6.92, 1.385, 6.682], [5.498, 8.209, 4.306], [2.518, 6.865, 7.112], [4.114, 2.78, 9.39], [10.45, 6.071, 10.854], [8.105, 5.385, 0.882], [1.126, 10.958, 10.518], [7.362, 6.785, 9.123], [10.922, 9.739, 7.665], [6.638, 2.867, 9.058], [0.273, 7.45, 8.548], [11.307, 10.657, 0.941], [11.343, 3.98, 9.591], [9.142, 9.254, 0.352], [7.946, 1.865, 11.115], [8.863, 1.653, 8.595], [1.997, 0.977, 3.748], [3.732, 10.831, 4.625], [8.171, 8.5, 4.049], [5.577, 3.699, 11.305], [10.453, 8.9, 2.72], [10.166, 10.903, 10.341], [2.521, 6.355, 2.704], [0.874, 2.915, 2.36], [9.409, 2.007, 6.03], [8.779, 4.045, 9.831], [5.537, 0.8, 0.08], [11.329, 0.236, 6.283], [8.87, 11.32, 6.946], [4.858, 7.665, 9.218], [9.042, 3.703, 2.756], [11.667, 7.552, 6.197], [10.478, 5.93, 1.776], [11.636, 2.614, 7.325], [3.01, 7.694, 0.504], [4.047, 0.225, 2.264], [6.928, 8.604, 7.201], [0.313, 5.186, 7.216]], "Si": [[4.686, 4.095, 0.867], [8.812, 10.059, 10.673], [9.44, 9.475, 3.841], [7.351, 11.272, 2.885], [10.868, 8.124, 7.531], [3.551, 0.466, 3.846], [7.94, 8.079, 8.298], [4.181, 1.086, 0.905], [10.567, 9.223, 1.143], [11.037, 1.819, 6.067], [11.306, 6.475, 0.483], [11.448, 11.453, 11.195], [5.411, 3.66, 9.703], [6.67, 6.064, 1.12], [6.707, 8.426, 3.299], [2.536, 6.301, 1.13], [8.417, 1.177, 7.088], [10.324, 10.717, 6.535], [8.093, 2.583, 9.661], [7.135, 0.62, 0.044], [1.328, 2.481, 3.81], [2.891, 2.429, 8.414], [10.134, 4.511, 10.544], [2.552, 0.003, 10.171], [9.404, 4.695, 1.584], [3.709, 2.972, 5.468], [0.388, 3.902, 8.152], [5.882, 6.627, 9.798], [0.966, 6.686, 7.174]]}}, "run_times": ["melt and quench on the learned potential PET-MAD-S 1.6 (with VASP's single points, to correct its pressure), 6 runs (99 to 101 atoms): 5,022 to 6,612 s each on 4 vCPUs (AMD EPYC).", "r²SCAN+rVV10 relaxation in VASP, 6 runs (99 to 101 atoms): 359 to 1,513 s each on 16 vCPUs (AMD EPYC, Intel Xeon).", "r²SCAN response to a field in VASP, 4 runs (99 to 101 atoms): 943 to 3,124 s each on 16 vCPUs (AMD EPYC, Intel Xeon).", "r²SCAN+rVV10 force constants in VASP, 4 runs (99 to 101 atoms): 299 to 1,039 s each on 16 vCPUs (AMD EPYC, Intel Xeon).", "r²SCAN+rVV10 elastic constants in VASP, 6 runs (99 to 101 atoms): 711 to 1,891 s each on 16 vCPUs (AMD EPYC, Intel Xeon).", "HSE06 levels in VASP, 4 runs (99 to 101 atoms): 129 to 239 s each on 16 vCPUs (AMD EPYC, Intel Xeon).", "r²SCAN optical spectrum in VASP, 4 runs (99 to 101 atoms): 282 to 1,017 s each on 16 vCPUs (AMD EPYC).", "r²SCAN response to a field in VASP (again, by damped steps, as the Born charges had missed their sum rule), 2 runs (99 to 101 atoms): 959 to 4,620 s each on 16 vCPUs (AMD EPYC)."]}